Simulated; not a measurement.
{"formula": "Mo4BeB3", "space_group": "Pmm2", "property": "Bader charges", "method": {"name": "r²SCAN, with Bader's analysis of the density", "program": "our DFT code", "known_error": "In our tests on over 100 crystals, our DFT code's and VASP's mean charges of an element differed by 0.01 e in the median, and by about 0.3 e at most, in perchlorates, where our DFT code's match a calculation with all the electrons."}, "notes": ["Sites are numbered by element in the order of the structure's list, and are given only where an element's atoms differ by 0.05 e or more.", "A Bader charge is not an oxidation state: in a salt it's usually smaller, and in an alloy it also counts how the atoms share the space.", "Our own script averages the atoms' charges, and gives any maximum of the density on a bond between two like atoms of a non-metal or metalloid to those atoms.", "Electrons between the atoms, as in an electride, count as an atom's unless the density has a maximum there."], "values": {"mean_charges_e": {"Mo": 0.49, "Be": 1.3, "B": -1.08}, "charges_of_unlike_sites_e": {"Mo1": 0.65, "Mo2": 0.59, "Mo3": 0.76, "Mo4": -0.05, "B1": -0.77, "B2": -1.71, "B3": -0.77}, "mean_basin_volumes_Å3": {"Mo": 13.6, "Be": 2.5, "B": 9.2}}, "structure": {"cell": {"a": 3.121, "b": 3.16, "c": 8.55}, "sites": [["Mo", "1a", 0, 0, 0], ["Mo", "1b", 0, 0.5, 0.4944], ["Mo", "1c", 0.5, 0, 0.2866], ["Mo", "1d", 0.5, 0.5, 0.7932], ["Be", "1a", 0, 0, 0.7072], ["B", "1b", 0, 0.5, 0.2024], ["B", "1c", 0.5, 0, 0.5771], ["B", "1d", 0.5, 0.5, 0.0834]], "relaxed_in": "r²SCAN", "starting_structure": "a calculated one from the Alexandria database"}, "ground_state": {"method": "r²SCAN", "program": "our DFT code", "energy_above_hull_meV_per_atom": 9, "magnetic_order": "none"}, "run_times": {"this_property": ["Our DFT code, r²SCAN single point with Bader charges (8 atoms, 968 k-points): 19 s on 4 vCPUs (AMD EPYC)."]}}